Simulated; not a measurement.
{"formula": "NbFeGa", "space_group": "Imma", "property": "magnetic ground state among collinear orders", "method": {"name": "r²SCAN", "program": "dft", "known_error": "On metals of V to Ni other than oxides and halides in our tests, it told rightly whether a magnet has a net moment or is an antiferromagnet in 82 of 96, made strong magnets' net moments 14% too large on average, and gave moments to 13 of 22 that have no magnetic order. Its competing phases and elements may have used any of our builds. Put on one zero, their energies agreed within 0.13 meV per atom in nine of ten, but about one magnetic run in fifty ended in another state."}, "notes": ["The moments are spins alone, and a site's is that within a sphere whose radius is about 0.4 of its atom's shortest bond.", "Moments that are too large can reverse the polarisation's sign, as they do in iron.", "r²SCAN puts the magnetic metals Cr, Fe and Co too low in energy beside many of their compounds, so one that has been made can seem unstable, most of all where that element is among its competing phases.", "In our tests r²SCAN made most magnetic metals' net moments too large, a few by over half. A weak moment can be several times too large, and even a large one may not be real."], "caution": "Some of these results are doubtful; see the notes after them.", "values": {"magnetic_order": "ferromagnetic", "kind_of_order_is_decided_in_this_method": true, "net_moment_μB_per_formula_unit": 2.35, "magnetisation_T": 0.63, "site_moments_μB": {"Fe": 2.45, "Ga": -0.04}, "spin_polarisation_at_fermi_level_percent": -9, "list_of_orders": [{"order": "parallel spins", "energy_meV_per_magnetic_atom": 0}, {"order": "spins opposed in none of the Fe–Fe pairs at 2.44 Å, half at 4.32 Å and none at 7.01 Å", "energy_meV_per_magnetic_atom": 12.2}, {"order": "spins opposed in none of the Fe–Fe pairs at 2.44 Å, half at 4.32 Å and all at 7.01 Å", "energy_meV_per_magnetic_atom": 23}, {"order": "spins opposed in none of the Fe–Fe pairs at 2.44 Å, all at 4.32 Å and none at 7.01 Å", "energy_meV_per_magnetic_atom": 59}, {"order": "spins opposed in all of the Fe–Fe pairs at 2.44 Å, all at 4.32 Å and none at 7.01 Å", "energy_meV_per_magnetic_atom": 195}]}, "structure": {"cell": {"a": 4.879, "b": 5.056, "c": 7.01}, "sites": [["Nb", "4e", 0, 0.25, 0.6264], ["Fe", "4c", 0.25, 0.25, 0.25], ["Ga", "4a", 0, 0, 0]], "relaxed_in": "r²SCAN", "starting_structure": "a calculated one from the Alexandria database"}, "ground_state": {"method": "r²SCAN", "program": "dft", "energy_above_hull_meV_per_atom": 22}, "notes_on_the_results": {"notes": ["By their coarse meshes of k-points, the list's energies can be several meV off.", "The polarisation is averaged over about 0.1 eV, and is negative since it favours the minority spin.", "This is the lowest state found from 11 collinear starts. The list's distances and energies, per Fe, are from rougher runs with fewer k-points, on the structure relaxed from parallel spins. With the two compared states relaxed and with the full k-points, the best other state of short period (spins opposed in none of the pairs at 2.44 Å, half at 4.32 Å and all at 7.01 Å) lies 20 meV per Fe higher. An order that turns over less often, as with two layers up and two down, or unevenly, as with one spin in four, lies closer to parallel spins, at +10.8 meV per Fe with the full k-points, but isn't counted as the best other state. The list leaves out further states, from +90 up."]}}